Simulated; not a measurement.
{"formula": "Ca2ZnSi2O7", "space_group": "P-42_1m", "property": "surface energy and band edges", "of": {"face": "(1 0 1)", "termination": "O (out of 3 O), with Ca at 0.28 Å, 2 O (out of 3 O) at 1.23 Å and Si at 1.35 Å beneath it as cut"}, "method": {"name": "r²SCAN on a slab, with HSE06 for the band edges that are marked so", "program": "dft", "known_error": "In our tests on ten faces, ionisation energies were on average 0.4 eV off in HSE06 and 0.8 in r²SCAN, and up to 1.1 and 1.7 too low (MgO), and seven faces' affinities 0.3 and 0.4 eV off on average, and up to 0.9 and 1.2; the surface energy is untested."}, "notes": ["The band edges are the crystal's own, and leave out the face's states in the gap.", "The cut isn't flat, but goes round some atoms.", "The cut breaks 19.3 Ca–O (2.44 to 2.71 Å) and 2.8 Zn–O (1.93 Å) bonds per nm², for the two new faces together.", "The slab is bare and stoichiometric. A learned potential (PET-OMat) chose its cut and starting positions, from which r²SCAN relaxed it, with its middle held. A reconstruction may have been missed.", "The remaining notes are on the crystal's structure and ground state.", "The gap in r²SCAN is typically 20 to 30% too narrow, by our tests."], "caution": "Some of these results are doubtful; see the notes after them.", "structure": {"cell": {"a": 7.81, "c": 4.992}, "sites": [["Ca", "4e", 0.1681, 0.6681, 0.4967], ["Zn", "2a", 0, 0, 0], ["Si", "4e", 0.359, 0.859, 0.066], ["O", "2c", 0, 0.5, 0.8167], ["O", "4e", 0.3584, 0.8584, 0.746], ["O", "8f", 0.0823, 0.1852, 0.7796]], "relaxed_in": "r²SCAN", "starting_structure": "a measured one from the Crystallography Open Database", "slab": {"atoms": 120, "thickness_A": 21.0, "surface_cell": {"a": 7.81, "b": 9.27, "gamma": 90.0}}}, "values": {"surface_energy_J_per_m2": 0.9, "ionisation_energy_eV": 6.57, "electron_affinity_eV": 1.84, "ionisation_energy_hse06_eV": 7.44, "electron_affinity_hse06_eV": 1.52, "gap_at_face_eV": 4.21, "filled_surface_states_above_valence_top_eV": 0.52, "tensile_surface_stress_averaged_over_directions_N_per_m": 0.6, "outer_atoms_move_out_from_slab_middle_A": {"O": 0.02}}, "ground_state": {"method": "r²SCAN", "program": "dft", "energy_above_hull_meV_per_atom": 8, "magnetic_order": "none"}, "notes_on_the_results": {"notes": ["The surface stress isn't converged with thickness: a thinner slab gives 0.3 N/m."]}, "run_times": {"this_property": ["The learned potential PET-OMat, first guess at the structure, which DFT may not use (24 atoms): 8 s on 4 vCPUs (AMD EPYC).", "The learned potential PET-OMat, screening and relaxations of candidate slabs, 3 runs (at most 128 atoms): from 5.4 min (1 face) to 16 min (12 faces) on 16 vCPUs (AMD EPYC), summing to 27 min.", "r²SCAN relaxation in a fixed cell (72 atoms, 6 k-points, cell with vacuum, 6 steps): 1.9 min on 4 vCPUs (Intel Xeon 6975P-C).", "r²SCAN relaxation in a fixed cell, 7 runs (cell with vacuum): from 51 s (48 atoms, 8 k-points, 7 steps) to 2.3 min (120 atoms, 6 k-points, 8 steps) on 16 vCPUs (AMD EPYC), summing to 9.6 min.", "r²SCAN single point, 7 runs: from 14 s (24 atoms, 54 k-points) to 60 s (48 atoms, 30 k-points) on 4 vCPUs, summing to 4.8 min.", "r²SCAN single point, 10 runs (cell with vacuum): from 25 s (48 atoms, 15 k-points) to 89 s (144 atoms, 6 k-points) on 16 vCPUs (AMD EPYC), summing to 7.9 min.", "r²SCAN single point with band energies, 4 runs (cell with vacuum): from 80 s (72 atoms, 10 k-points, bands at 18 k-points) to 4.3 min (144 atoms, 6 k-points, bands at 12 k-points) on 16 vCPUs (AMD EPYC), summing to 11 min.", "r²SCAN single point with band energies, 2 runs (24 atoms, bands at 1 k-point): 10 s (16 k-points) and 17 s (45 k-points) on 4 vCPUs (AMD EPYC).", "HSE06 single point (24 atoms, 16 k-points): 24 s on 16 vCPUs (Intel Xeon).", "HSE06 single point, 3 runs (cell with vacuum): from 12 min (48 atoms, 6 k-points) to 2.0 h (72 atoms, 4 k-points) on 16 vCPUs (AMD EPYC), summing to 2.4 h.", "HSE06 single point (96 atoms, 4 k-points, cell with vacuum): 29 min on 32 vCPUs (AMD EPYC).", "Together these used 69 vCPU-hours.", "These runs were for 4 cuts of its faces together."]}}